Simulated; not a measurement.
{"formula": "CrOCl", "space_group": "Pmmn", "property": "band gap", "method": {"name": "HSE06, without phonons or spin–orbit coupling", "program": "dft", "known_error": "In our tests on 44 magnetic insulators of 3d metals, HSE06 missed the measured gap, mostly an edge of absorption, by 0.7 eV on average, and was usually too wide."}, "notes": ["The least direct gap is taken within one spin.", "HSE06's band edges were sought on its k-mesh, at points where the ground state's bands lie at or near their edges, and where its own levels pointed to a narrower gap. So a place that symmetry doesn't fix is usually taken from those bands, and is only rough.", "Excitations within a partly filled d shell can absorb light far below this gap.", "Coordinates of k are in the reciprocal axes of the conventional cell.", "The remaining notes are on the crystal's structure and ground state.", "r²SCAN+U+rVV10 can choose the wrong magnetic order, or give one to a crystal that really has none."], "caution": "The crystal's structure or ground state is in some doubt; see the notes after the results.", "values": {"band_gap_eV": 3.29, "gap_type": "indirect", "valence_top_at": "zone-boundary point k = (0, 0, 0.5)", "conduction_bottom_at": "near k = (0.3, 0, 0.5)", "least_direct_gap_eV": 3.5, "least_direct_gap_at": "zone-boundary point k = (0, 0, 0.5)", "sizes_of_the_largest_moments_within_atomic_spheres_μB": {"Cr": 2.48}}, "measured": ["Measured: band gap 3.2 eV.", "Measured: band gap 2.8 eV.", "Measured: band gap 2.8 eV (bulk)."], "structure": {"origin_choice": 2, "cell": {"a": 3.19, "b": 3.858, "c": 7.706}, "sites": [["Cr", "2a", 0.25, 0.25, 0.1091], ["O", "2b", 0.25, 0.75, 0.0538], ["Cl", "2b", 0.25, 0.75, 0.6713]], "relaxed_in": "r²SCAN+U+rVV10 (U = 1 eV on Cr)", "starting_structure": "a calculated one from the Materials Project"}, "ground_state": {"method": "r²SCAN+U+rVV10", "program": "dft", "energy_above_hull_meV_per_atom": 24, "band_gap_eV": 1.87, "magnetic_order": "ferromagnetic", "kind_of_order_is_decided_in_this_method": false}, "notes_on_the_results": {"notes": ["Both edges belong to the majority spin.", "The remaining notes are on the crystal's structure and ground state.", "The magnetic order is undecided, since the lowest states are too close to rank with confidence.", "The gap depends on the order: in r²SCAN+U+rVV10 and on the same k-points, another state, with opposed spins and no net moment, has a gap that is 0.10 eV wider."]}, "run_times": {"this_property": ["HSE06 single point with band energies (6 atoms, 64 k-points, bands at 2 k-points, spin-polarised): 17 s on 16 vCPUs (AMD EPYC)."]}}